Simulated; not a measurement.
{"formula": "Ce2Sb", "space_group": "I4/mmm", "property": "a calculation that gave no result", "of": {"calculation": "a slab", "settings": {"faces": 3, "most_electrons": 2100, "hybrid_electrons": 1200, "states": true, "thickness": 12, "hybrid": false}, "face": "(1 0 1)", "cut": "2 of 2"}, "method": {"name": "a slab, for the crystal as relaxed in r²SCAN+rVV10", "program": "dft"}, "notes": ["The remaining notes are on the crystal's structure and ground state.", "r²SCAN leaves the 4f electron of trivalent Ce at the Fermi level, which can make an insulator a metal. A partly filled 4f shell has several states in r²SCAN, and a calculation can end in one that is up to 0.1 eV per atom above the lowest.", "r²SCAN+rVV10 can give a metal moments that are too large, or that the real one lacks, and can choose the wrong order."], "caution": "Some of these results are doubtful; see the notes after them.", "structure": {"cell": {"a": 4.482, "c": 18.111}, "sites": [["Ce", "4c", 0, 0.5, 0], ["Ce", "4e", 0, 0, 0.18], ["Sb", "4e", 0, 0, 0.3637]], "relaxed_in": "r²SCAN+rVV10", "starting_structure": "a measured one from the Crystallography Open Database"}, "ground_state": {"method": "r²SCAN+rVV10", "program": "dft", "energy_above_hull_meV_per_atom": 0, "magnetic_order": "ferrimagnetic"}, "notes_on_the_results": {"notes": ["Those differ slightly, which adds to the error of any difference between the runs, and can by itself fail a check.", "The slab of (1 0 1) gave no values. A run needed more time or memory than it was given.", "The remaining notes are on the crystal's structure and ground state.", "A further run with spin–orbit coupling ended with markedly other moments than the ground state's, which may or may not be the coupling's doing."]}, "run_times": {"this_calculation": ["The learned potential PET-OMat, first guess at the structure, which DFT may not use (6 atoms): 9 s on 4 vCPUs (Intel Xeon).", "The learned potential PET-OMat, screening and relaxations of candidate slabs, 3 runs (at most 96 atoms): from 42 s (1 face) to 4.2 min (12 faces) on 16 vCPUs, summing to 5.8 min.", "r²SCAN+rVV10 relaxation in a fixed cell (12 atoms, 81 k-points, spin-polarised, cell with vacuum, 6 steps): 8.7 min on 16 vCPUs (Intel Xeon).", "r²SCAN+rVV10 single point, 2 runs (spin-polarised): 7.1 min (6 atoms, 1,352 k-points) and 27 min (12 atoms, 169 k-points, cell with vacuum) on 16 vCPUs (Intel Xeon).", "r²SCAN+rVV10 relaxation in a fixed cell, 2 runs (18 atoms, 36 k-points, spin-polarised, cell with vacuum): 21 min (10 steps) and 30 min (8 steps) on 16 vCPUs (Intel Xeon).", "r²SCAN+rVV10 single point, 4 runs (spin-polarised): from 93 s (6 atoms, 1,235 k-points) to 21 min (18 atoms, 65 k-points, cell with vacuum) on 16 vCPUs (Intel Xeon), summing to 37 min.", "r²SCAN+rVV10 relaxation in a fixed cell, with its SCF unconverged, 4 runs (36 atoms, 18 k-points, spin-polarised, cell with vacuum): 73 min to 2.1 h each on 16 vCPUs, summing to 6.5 h.", "r²SCAN+rVV10 relaxation in a fixed cell, out of memory, 2 runs (36 atoms, 18 k-points, spin-polarised, cell with vacuum): 2 to 3 s each on 32 vCPUs (Intel Xeon).", "Together these used 140 vCPU-hours."]}}